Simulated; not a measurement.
{"material": "amorphous Si₆₁B₃₂Zn₇ oxide", "nominal_atomic_percent": {"B": 11.55, "O": 63.9, "Si": 22.02, "Zn": 2.53}, "how_its_cells_were_made": "The learned potential PET-MAD-S 1.6 cooled 6 melts of about 101 atoms (starting temperature 4000 to 4500 K) at 110 to 120 K/ps, with its pressure corrected to DFT's, to 45% of their starting temperature, and then to 300 K in a few ps. VASP, in r²SCAN+rVV10 without spin, then relaxed each glass's atoms and volume at 0 K. Springs kept the hot anions from pairing. So fast a quench leaves more disorder than a real glass has, and the composition may really crystallise or unmix.", "cell": "Number 1 of 6. One cell's values scatter about the glass's.", "atoms_in_the_cell": {"B": 12, "O": 64, "Si": 22, "Zn": 2}, "structure": {"method": "A learned potential's quench, last relaxed in r²SCAN+rVV10 by our DFT code.", "cubic_cell_side_angstrom": 11.244, "positions_angstrom": {"B": [[2.7, 2.79, 9.37], [0.26, 6.26, 5.36], [3.96, 11.08, 5.66], [0.9, 4.43, 8.87], [2.31, 6.84, 3.11], [9.16, 5.8, 0.72], [5.15, 5.65, 6.46], [4.81, 9.61, 9.06], [9.54, 0.24, 9.13], [9.75, 1.99, 4.98], [0.39, 9.45, 0.45], [2.64, 9.13, 8.15]], "O": [[1.64, 5.15, 7.97], [6.55, 1.6, 4.43], [3.46, 9.93, 5.13], [5.27, 11.13, 5.98], [0.95, 10.19, 4.49], [10.85, 4.8, 9.14], [5.47, 5.34, 1.56], [10.25, 9.37, 0.78], [10.66, 5.9, 4.34], [4.34, 9.57, 10.36], [4.01, 9.07, 8.1], [0.95, 0.99, 7.27], [9.05, 2.21, 3.83], [3.52, 6.19, 2.85], [11.11, 7.25, 6.2], [8.54, 5.9, 8.41], [3.86, 5.23, 6.5], [1.5, 5.68, 5.42], [3.38, 3.75, 1.64], [7.05, 3.57, 2.78], [5.33, 2.17, 0.92], [4.58, 8.24, 1.21], [7.46, 1.12, 1.98], [2.04, 3.25, 6.19], [10.82, 1.16, 4.97], [3.11, 2.11, 8.26], [9.19, 1.47, 8.65], [11.15, 9.67, 7.27], [2.42, 7.99, 3.83], [10.68, 7.45, 8.73], [3.58, 2.89, 10.39], [8.64, 10.48, 9.38], [7.42, 0.99, 6.85], [8.0, 5.34, 5.88], [2.07, 10.3, 8.59], [6.87, 0.61, 10.67], [7.92, 5.24, 0.85], [7.7, 3.49, 7.84], [9.57, 6.33, 10.8], [7.85, 7.87, 5.03], [1.09, 8.38, 0.07], [5.39, 10.81, 1.32], [1.21, 6.35, 2.53], [5.63, 6.27, 5.31], [5.81, 8.95, 3.77], [1.03, 0.97, 2.8], [7.63, 10.49, 4.88], [6.05, 10.11, 8.76], [8.19, 9.09, 2.65], [6.83, 9.26, 11.06], [9.96, 5.82, 1.82], [1.44, 3.33, 9.47], [7.26, 6.07, 3.31], [10.61, 8.15, 3.02], [10.87, 11.22, 9.32], [0.98, 10.7, 0.63], [3.23, 5.99, 0.17], [2.73, 10.26, 2.55], [2.89, 1.21, 0.99], [1.89, 8.07, 7.74], [10.1, 10.74, 3.04], [6.0, 5.44, 7.52], [3.16, 0.92, 5.87], [9.41, 2.56, 6.18]], "Si": [[6.71, 0.41, 5.53], [2.37, 9.61, 3.99], [0.63, 10.89, 8.1], [5.32, 9.43, 0.47], [7.24, 6.39, 4.9], [9.75, 9.34, 2.31], [7.59, 5.04, 7.44], [7.35, 9.11, 4.06], [7.54, 2.12, 3.26], [7.14, 10.42, 9.94], [2.31, 4.82, 6.53], [3.76, 2.51, 0.69], [3.85, 5.29, 1.43], [2.29, 1.81, 6.88], [6.27, 0.87, 0.92], [6.94, 5.01, 2.12], [0.26, 8.1, 7.5], [0.08, 0.15, 3.83], [8.43, 2.13, 7.39], [10.88, 6.57, 2.88], [9.91, 6.12, 9.25], [1.91, 0.17, 1.7]], "Zn": [[4.9, 7.58, 3.03], [2.84, 7.82, 0.18]]}}, "density": {"method": "The volume that VASP's r²SCAN+rVV10 gave after the learned potential's quench.", "known_error": "It was 4% from the measured density (root mean square) in 45 oxide glasses and dense films.", "g_per_cm3": 2.22}, "thermal_conductivity": {"method": "Calculated by the harmonic theory of Allen and Feldman, in r²SCAN+rVV10 without spin, by our plane-wave PAW DFT code. That relaxed the cell's atoms again at its volume, to 0.003 eV/Å, and found its force constants by perturbation theory, at 500 eV and Γ. They were interpolated to 4×4×4 wavevectors, with the long-ranged forces of the Born charges. A mode's diffusivity sums its couplings to the others by the heat flux, and we gave that sum's delta function a Gaussian's standard deviation of 1.7 meV, which is four spacings of the lower half of the modes. The modes have Bose–Einstein statistics, and the structure is frozen at every temperature. Anharmonicity, the long free paths of sound waves, any electrons' heat and a film's interfaces are left out.", "known_error": "It usually reads low, and it failed its check on films. For about 55 bulk oxide glasses at room temperature, it gave a median 0.8 of the measured value, and 0.65 to 1.1 for eight in ten. About a quarter of those were measured as diffusivities, which we multiplied by our own heat capacities. For 19 oxide and nitride films the median was 0.8 too, but that range was 0.5 to 1.6, and it predicted the changes between one laboratory's films no better than assuming none. In–Zn and In–Ga–Zn oxides read 0.45 to 0.75, and no oxide of Hf or Zr could be checked. Other temperatures are nearly unchecked, and the cold values can be much lower still, as Si₃N₄'s was at 100 K.", "cautions": ["Some of these results are doubtful; see the notes after them."], "at_300_k_w_per_m_k": 0.726, "along_x_y_and_z_at_300_k_w_per_m_k": [0.838, 0.743, 0.597], "by_temperature_w_per_m_k": {"100 K": 0.382, "150 K": 0.51, "200 K": 0.603, "250 K": 0.672, "300 K": 0.726, "400 K": 0.804, "500 K": 0.857, "600 K": 0.893}, "notes_on_the_results": {"cautions": ["In this cell, some interpolated modes away from Γ are imaginary, and are left out."]}}, "dielectric_response": {"method": "Perturbation theory in r²SCAN+rVV10 by our DFT code, on a shifted 2×2×2 mesh, with the ions' part from the harmonic modes at Γ. One soft mode can dominate that part in a cell.", "known_error": "These weren't themselves checked against measurements. In 356 oxide cells both constants were a median 2% above those of a method in VASP, whose static constant erred by about 25% against measured oxides. That one was 1.6 to 1.8 times too high for five of nine films with much La or Zr, and only 0.4 to 0.6 of the four highest measured constants, those of Nb₂O₅, SrTa₂O₆, LaLuO₃ and a bismuth borate.", "electronic_dielectric_constant": 2.18, "static_dielectric_constant": 4.03, "mean_born_charges_e": {"B": 2.22, "O": -1.57, "Si": 3.2, "Zn": 1.9}}, "run_times": ["r²SCAN+rVV10 relaxation, perturbation theory with a field and Allen–Feldman sums in our DFT code (100 atoms): 481 s on 16 vCPUs (AMD EPYC)."]}